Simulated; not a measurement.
{"formula": "Na4Cd3Se5", "space_group": "Pnma", "property": "relaxed structure and formation energy", "method": {"name": "r²SCAN+rVV10", "program": "dft"}, "notes": ["A learned potential took the relaxation's first steps, and DFT finished it. No distortion of lower symmetry was looked for, except any that an order of spins or orbitals brings, so the crystal may be unstable against one.", "The hull is built from a list of measured and predicted phases of these elements, in the same method. Most of those were relaxed by a learned potential and then loosely by DFT, which in a few left the potential's cell as it was.", "A label such as Na1 counts that element's sites, in the structure's order.", "The formation energy is relative to bcc Na, hcp Cd and trigonal Se.", "Our list of phases has no other structure of this formula, so none was compared.", "The gap in r²SCAN+rVV10 is typically 20 to 30% too narrow, by our tests."], "values": {"formation_energy_eV_per_atom": -1.028, "energy_above_hull_meV_per_atom": 0, "cohesive_energy_eV_per_atom": 2.86, "band_gap_eV": 1.61, "gap_is_direct": true, "least_direct_gap_eV": 1.61, "density_g_per_cm3": 4.59, "volume_Å3_per_atom": 24.85, "magnetic_order": "none", "dimensions_of_bonding": 3, "is_polar": false, "nearest_neighbours_Å": {"Cd–Se": 2.62, "Na–Se": 2.82}, "neighbours": {"Na1": "5 Se (1 at 2.82, 2 at 2.91 and 2 at 3.05 Å) and 2 Cd at 3.15 Å", "Na2": "6 Se (5 at 3.05 to 3.13 and 1 at 3.75 Å) and 1 Cd at 3.65 Å [NaSe₆ octahedron, uneven bonds, angles 82 to 101°]", "Na3": "6 Se at 2.98 to 3.39 Å and 1 Na at 3.25 Å [NaSe₆ octahedron, uneven bonds, angles 88 to 94°]", "Na4": "5 Se (1 at 2.91, 2 at 2.93 and 2 at 3.09 Å) [NaSe₅ square pyramid]", "Cd1": "4 Se (1 at 2.63, 2 at 2.65 and 1 at 2.73 Å) and 2 Na at 3.15 Å [CdSe₄ tetrahedron, angles 98 to 120°]", "Cd2 and Cd3": "4 Se at 2.62 to 2.74 Å [CdSe₄ tetrahedron, angles 94 to 119°]", "Se1 and Se5": "3 Cd at 2.65 to 2.67 Å and 3 Na at 2.82 to 3.06 Å", "Se2": "2 Cd at 2.62 and 2.63 Å (92° apart) and 5 Na (2 at 2.91, 2 at 2.93 and 1 at 3.75 Å)", "Se3": "2 Cd at 2.66 Å and 5 Na at 2.91 to 3.39 Å", "Se4": "2 Cd at 2.73 and 2.74 Å and 6 Na (2 at 2.98, 2 at 3.05 and 2 at 3.09 Å)"}, "shortest_distances_of_other_pairs_Å": {"Cd–Cd": 3.78}, "lowest_mixture_of_other_formulas": [{"formula": "Na6CdSe4", "space_group": "P6_3mc", "share_of_atoms": 0.611, "formation_energy_eV_per_atom": -1.167, "structure_is_from": "OQMD"}, {"formula": "CdSe", "space_group": "P6_3mc", "share_of_atoms": 0.389, "formation_energy_eV_per_atom": -0.726, "structure_is_from": "the Materials Project"}], "energy_above_that_mixture_meV_per_atom": -33}, "measured": ["Measured on Na4Cd3Se5 (orthorhombic): density 4.582 g/cm³ (110 K, calculated from lattice parameters)."], "structure": {"cell": {"a": 13.96, "b": 4.247, "c": 20.118}, "sites": [["Na", "4c", 0.0041, 0.25, 0.2311], ["Na", "4c", 0.0068, 0.25, 0.5824], ["Na", "4c", 0.1138, 0.25, 0.0514], ["Na", "4c", 0.2777, 0.25, 0.1664], ["Cd", "4c", 0.0748, 0.25, 0.8705], ["Cd", "4c", 0.2063, 0.25, 0.4648], ["Cd", "4c", 0.3148, 0.25, 0.7832], ["Se", "4c", 0.1157, 0.25, 0.3481], ["Se", "4c", 0.1351, 0.25, 0.7464], ["Se", "4c", 0.3548, 0.25, 0.0318], ["Se", "4c", 0.3828, 0.25, 0.6556], ["Se", "4c", 0.3945, 0.25, 0.4464]], "relaxed_in": "r²SCAN+rVV10", "before_relaxation": {"source": "a calculated one from the Materials Project", "space_group": "Pnma", "cell": {"a": 14.1, "b": 4.263, "c": 20.256}, "sites": [["Na", "4c", 0.0015, 0.25, 0.2328], ["Na", "4c", 0.0065, 0.25, 0.5815], ["Na", "4c", 0.1111, 0.25, 0.0518], ["Na", "4c", 0.2762, 0.25, 0.1663], ["Cd", "4c", 0.0758, 0.25, 0.8701], ["Cd", "4c", 0.2063, 0.25, 0.4647], ["Cd", "4c", 0.3171, 0.25, 0.7831], ["Se", "4c", 0.1143, 0.25, 0.3485], ["Se", "4c", 0.138, 0.25, 0.747], ["Se", "4c", 0.354, 0.25, 0.0318], ["Se", "4c", 0.3855, 0.25, 0.6564], ["Se", "4c", 0.3934, 0.25, 0.446]]}}, "notes_on_the_results": {"notes": ["Through its 5 to 6 Se, each Na shares a face with 0 to 1 Na, edges with 5 to 8 Na and 2 to 5 Cd, and corners with 4 to 7 Na (Na–Se–Na 123 to 159°) and 3 to 6 Cd. Through their 4 Se, Cd1 and Cd3 each share edges with 5 Na, and corners with 7 Na and 6 Cd (Cd–Se–Cd 92 to 121°). Through its 4 Se, Cd2 shares edges with 5 Na, and corners with 6 Na and 6 Cd (Cd–Se–Cd 104 to 106°).", "The relaxed crystal is itself among the listed phases, one from the Materials Project, and the Materials Project or the COD lists a sample in its space group.", "No moments survive from a start with parallel spins.", "The band gap is direct, at Γ."], "on_the_method": {"known_error": "On compounds with a large volume per atom in our tests, it missed measured formation enthalpies by 0.06 eV per atom and volumes by 1.7% on average. Its competing phases and elements may have used any of our builds. Put on one zero, their energies agreed within 0.13 meV per atom in nine of ten, but about one magnetic run in fifty ended in another state."}}, "run_times": {"relaxation_and_ground_state": ["The learned potential PET-MAD, first guess at the structure, which DFT may not use (48 atoms): 14 s on 4 vCPUs (AMD EPYC).", "r²SCAN+rVV10 single point, 2 runs (48 atoms): 49 s (40 k-points) and 52 s (8 k-points, spin-polarised) on 16 vCPUs (Intel Xeon).", "r²SCAN+rVV10 relaxation (48 atoms, 8 k-points, 5 steps): 43 s on 16 vCPUs (Intel Xeon).", "r²SCAN+rVV10 single point with band energies, 2 runs (48 atoms, 10 k-points): 9 s (bands at 4 k-points) and 46 s (bands at 30 k-points) on 16 vCPUs.", "Together these used 54 vCPU-minutes."]}}